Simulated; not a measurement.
{"formula": "C12H16O2", "space_group": "P2_1/c", "property": "refractive index and optical absorption", "method": {"name": "r²SCAN+rVV10 by independent particles, moved to HSE06's gap, without excitons, local fields, phonons or spin–orbit coupling", "program": "dft", "known_error": "In our tests on three crystals of molecules or rare-gas atoms the refractive index was 6 to 9% too high, partly because their relaxed cells are denser than the measured ones."}, "notes": ["Local fields, which are strong in a molecule or a molecular ion, would lower the index most along its bonds, and can halve the birefringence, though they hardly changed a carbonate's.", "The onsets rest on HSE06's gap, which is too narrow in such crystals, and leave out excitons, which lower a real edge and so take back much of that error, or reverse it. In our two tests, that gap lay 0.3 and 0.4 eV above the measured edge of absorption.", "Coordinates of k are in the reciprocal axes of the conventional cell.", "The remaining notes are on the crystal's structure and ground state.", "In a crystal of molecules, the gap in r²SCAN+rVV10 was typically 35 to 45% narrower than by G₀W₀ in our tests."], "values": {"refractive_index_at_long_wavelengths": 1.65, "electronic_permittivity": 2.72, "refractive_index_at_589_nm": 1.67, "refractive_index_at_589_nm_by_polarisation": {"along b": 1.62, "at 53° from a": 1.66, "at 27° from c": 1.72}, "birefringence_at_long_wavelengths": 0.098, "birefringence_at_589_nm": 0.104, "abbe_number": 60, "onset_of_direct_absorption_at_1_per_μm_eV": 5.2, "onset_above_band_gap_eV": 0.17, "onset_of_direct_absorption_at_10_per_μm_eV": 6.76, "direct_absorption_at_589_nm_per_μm": 0, "efficiency_of_an_ideal_solar_cell_0.5_μm_thick_by_direct_absorption_percent": 0.0}, "structure": {"cell": {"a": 6.97, "b": 6.235, "c": 11.767, "beta": 115.76}, "sites": [["C", "4e", 0.0038, 0.0715, 0.317], ["C", "4e", 0.0879, 0.0951, 0.4587], ["C", "4e", 0.1122, 0.6355, 0.0183], ["C", "4e", 0.2366, 0.5692, 0.2439], ["C", "4e", 0.2757, 0.2462, 0.5134], ["C", "4e", 0.302, 0.6699, 0.1475], ["H", "4e", 0.0962, 0.7643, 0.9518], ["H", "4e", 0.229, 0.0944, 0.972], ["H", "4e", 0.2845, 0.0994, 0.7635], ["H", "4e", 0.2987, 0.652, 0.3344], ["H", "4e", 0.3343, 0.2385, 0.1153], ["H", "4e", 0.3245, 0.6578, 0.6652], ["H", "4e", 0.4056, 0.1895, 0.4928], ["H", "4e", 0.4505, 0.6038, 0.1521], ["O", "4e", 0.1151, 0.0511, 0.2616]], "relaxed_in": "r²SCAN+rVV10", "starting_structure": "a measured one from the Crystallography Open Database"}, "ground_state": {"method": "r²SCAN+rVV10", "program": "dft", "energy_above_hull_meV_per_atom": 147, "magnetic_order": "none"}, "notes_on_the_results": {"notes": ["Every transition is moved up by 1.28 eV, which makes the least direct gap 5.05 eV, as in HSE06. The band gap in HSE06 is 5.03 eV, and without phonons nothing is absorbed between the two.", "The transition across r²SCAN+rVV10's least direct gap, at a point near k = (0.35, 0, −0.15), is forbidden or nearly so: its Kane energy 2|p|²/m is under 0.01 eV. No transition at that point up to 3.0 eV higher has a mean Kane energy of 1 eV.", "Some polarisation reaches 1 per μm at 5.14 eV, and at 5.51 eV all of them do, a spread of 0.36 eV. The first polarisation lies along b and the last at 8° from a, 90° apart. In between, the strongest absorption falls back to 1.3 per μm, at 5.44 eV.", "Up to 12 eV, the mean ε₂, smoothed by 0.1 eV, has peaks of 0.16 at 5.6 eV, 0.62 at 6.8 eV, 1.4 at 7.3 eV and 1.6 at 8.9 eV.", "The remaining notes are on the crystal's structure and ground state.", "Its volume ends 6% smaller than in the measured structure from which it began. The calculation leaves out thermal and zero-point expansion."]}, "run_times": {"this_property": ["HSE06 single point with band energies (60 atoms, 12 k-points, bands at 8 k-points): 19 s on 16 vCPUs (Intel Xeon).", "r²SCAN+rVV10 single point with independent-particle optics (60 atoms, 36 k-points, 18-point k-mesh for the optics, 202 bands, k·p interpolation between the k-points): 29 s on 16 vCPUs (Intel Xeon).", "r²SCAN+rVV10 single point with independent-particle optics (60 atoms, 36 k-points, 1 k-point for the optics, 84 empty bands): 31 s on 16 vCPUs (Intel Xeon).", "Together these used 21 vCPU-minutes."]}}